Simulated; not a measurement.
{"formula": "Ca2Al3O5(OH)3", "space_group": "Cmce", "property": "lattice thermal conductivity", "of": {"temperature_K": 300}, "method": {"name": "the phonons' Boltzmann equation with three-phonon, four-phonon and isotope scattering, and wave-like tunnelling between branches, on forces from r²SCAN", "program": "The DFT code, phono3py 4.13 and FourPhonon 1.3, with our own scripts for the force constants", "known_error": "In our tests near 300 K, some in PBEsol, crystals that were too anharmonic for this method or had imaginary modes came out at 0.3 to 4 times the measured value."}, "notes": ["The crystal is taken as perfectly ordered, and any mixing of its elements on one kind of site, as in a solid solution, would usually lower the conductivity, and greatly if their masses differ widely.", "An element's sites are numbered in the order in which the structure lists them.", "Wavevectors q are in the reciprocal axes of the conventional cell.", "The remaining notes are on the crystal's structure and ground state.", "The gap in r²SCAN is typically 20 to 30% too narrow, by our tests."], "caution": "Some of these results are doubtful; see the notes after them.", "values": {"conductivity_W_per_m_K": null}, "structure": {"cell": {"a": 12.811, "b": 8.846, "c": 12.391}, "sites": [["Ca", "8d", 0.1417, 0, 0], ["Ca", "8f", 0, 0.2135, 0.3499], ["Al", "8e", 0.25, 0.1125, 0.25], ["Al", "16g", 0.1228, 0.1355, 0.6295], ["O", "8f", 0, 0.0334, 0.8888], ["O", "8f", 0, 0.0514, 0.6458], ["O", "16g", 0.1301, 0.2228, 0.4982], ["O", "16g", 0.1382, 0.2217, 0.225], ["O", "16g", 0.221, 0.0046, 0.3668], ["H", "8f", 0, 0.0131, 0.1813], ["H", "16g", 0.1729, 0.1582, 0.4514]], "relaxed_in": "r²SCAN", "starting_structure": "a calculated one from the Materials Project"}, "ground_state": {"method": "r²SCAN", "program": "dft", "energy_above_hull_meV_per_atom": 0, "magnetic_order": "none"}, "notes_on_the_results": {"notes": ["The conductivity isn't settled, since the calculation gives its phonons a mean width of 18.7% of their frequencies, counting none as over 100%, which is too wide for the method, whose limit is 8%. That width may be the method's error, since the crystal has stiff bonds, with phonons up to 3814 cm⁻¹, and where such bonds swing, as in a molecular ion, this method can overstate four-phonon scattering. Without four-phonon scattering, whose calculated rates are unsure once they are so high, the mean width would be 2.5%. The fitted force constants give no imaginary phonon.", "The solution itself came to 1.53 W/(m K), as a mean over directions. That and the figures below may be far off, and count as no values. In our tests, crystals that were too anharmonic mostly came out at 0.4 to 0.9 times their measured conductivities, but CuI at 4 times. The force constants were fitted to the forces in 36 randomly displaced supercells, with Born charges found by perturbation theory with r²SCAN.", "By direction, the solution came to 1.55 W/(m K) along a, 1.51 along b and 1.55 along c.", "The heat capacity is 2.39 MJ/(m³ K). In displacements as large as classical thermal motion's, the cubic forces are 16% of the harmonic ones. The strongest bonds set that figure, which says little of a loosely held atom. Over all the modes, most of which carry little heat, the phonons' widths are on average 18.7% of their frequencies, and would be 2.5% without four-phonon scattering. Four-phonon collisions make 60% of the scattering of those that carry the heat.", "Half of the heat is carried by phonons below 60 cm⁻¹, and nine tenths below 239, in a spectrum that reaches 3814 and whose widest gap runs from 1116 to 3372. Half is carried by free paths of over 5.3 nm, in modes that hold 0.42% of the heat capacity. Half is carried by phonons that are faster than 3.6 km/s, and half by those that live longer than 1.5 ps. These medians follow whichever modes still carry the heat, so more scattering can raise them.", "By frequency, in steps of 50 cm⁻¹ from zero, the shares of the heat are 39, 25, 13, 9, 4, 2, 2 and 1%, with 4% above 400. By branch, counted from the lowest at each wavevector, the first 6 carry 27, 27, 9, 1, 1 and 0%, and the other 186 together 35%.", "These are the 8 modes with the largest shares of the heat on this mesh of 90 wavevectors, each with its number of equivalent wavevectors, its frequency, speed and lifetime, and their joint share: branch 1 at q = (0, 1/5, 0), ×2, 31 cm⁻¹, 4.1 km/s, 10 ps, 6.2%; branch 1 at q = (0, 0, 1/3), ×2, 36 cm⁻¹, 3.8 km/s, 8.2 ps, 5.9%; branch 2 at q = (0, 0, 1/3), ×2, 38 cm⁻¹, 4.0 km/s, 7.2 ps, 5.7%; branch 2 at q = (1/3, 0, 0), ×2, 36 cm⁻¹, 4.0 km/s, 7.7 ps, 5.4%; branch 3 at q = (0, 0, 1/3), ×2, 61 cm⁻¹, 6.2 km/s, 2.6 ps, 4.9%; branch 1 at q = (1/3, 0, 0), ×2, 34 cm⁻¹, 3.9 km/s, 6.3 ps, 4.1%; branch 2 at q = (0, 1/5, 1/3), ×4, 47 cm⁻¹, 3.9 km/s, 3.2 ps, 3.7%; branch 2 at q = (1/3, 1/5, 1/3), ×8, 58 cm⁻¹, 3.6 km/s, 1.5 ps, 2.5%. The modes nearest Γ also stand for the longer waves that the mesh misses, so their shares, and those of the lowest frequencies, depend on the mesh. The four-phonon rates are sampled at random, so the lifetime and share of a mode that is scattered mostly that way can be far off.", "It would be 106% higher without four-phonon scattering, the same with one isotope of each element, and the same by relaxation times, which treat every collision as resisting the flow. Tunnelling between modes gives 63% of it, or 0.96 W/(m K), which is left out of the shares of the heat above. Our own correction for the longest sound waves, which phono3py's mesh samples poorly, gives 8% of the conductivity. In grains of 100 nm, whose walls scatter every phonon, it is 1.46 W/(m K), or 95% as much. That includes 0.96 W/(m K) of tunnelling, which was calculated again with the walls' scattering added to the modes' widths. Of the heat in those grains, tunnelling aside, half is carried below 67 cm⁻¹ and nine tenths below 261, and the lowest three branches carry 58%. With tunnelling, the conductivity within such a grain is 1.49 W/(m K) along a, 1.45 along b and 1.45 along c. Tunnelling isn't calculated again for the mean values without four-phonon scattering and with one isotope of each element, but is held at 0.96 W/(m K).", "By the fitted force constants, the lowest optical mode at Γ is 77 cm⁻¹, with 55% of its kinetic energy on Ca (37% on Ca2 and 18% on Ca1), 28% on O and 12% on Al; and the lowest mode of the waves that double the cell, at q = (0, 0, 1/2), is 52 cm⁻¹, moving the atoms mostly along a, with 41% of its kinetic energy on O (12% on O4), 32% on Ca (16% on Ca1 and 16% on Ca2) and 26% on Al (17% on Al2). A mode can be low because its atoms are heavy, so these shares needn't show which atom is held most loosely.", "At 300 K its phonons are strongly damped. Heat then also shifts their frequencies, which is left out, and can change the value by a third or more. The widths and the four-phonon share may be too high, and the conductivity too low, since the crystal has stiff bonds, with phonons up to 3814 cm⁻¹, and where such bonds swing, as in a molecular ion, this method can overstate four-phonon scattering. Hydrogen's zero-point motion is large, and its effect on the force constants is left out. In our test, r²SCAN gave LiH 1.5 times its measured conductivity, and NaH 3 times a pressed pellet's.", "A separate calculation of its harmonic spectrum, by frozen waves, found no imaginary mode at its own wavevectors."]}, "run_times": {"this_property": ["Drawing of randomly displaced supercells: 7 s on 4 vCPUs (AMD EPYC).", "r²SCAN single point, 40 runs: from 9 s (192 atoms, 2 k-points) to 88 s (320 atoms, 4 k-points) on 16 vCPUs, summing to 19 min.", "r²SCAN DFPT permittivity and Born charges with their ground state (64 atoms, 18 k-points, further k-points of its own for the field's response): 62 s on 16 vCPUs (Intel Xeon).", "phono3py and FourPhonon, phonon Boltzmann transport with three-phonon scattering and randomly sampled four-phonon processes, after a fit of force constants to given forces (64 atoms, 90 three-phonon q-points): 17 min on 16 vCPUs (AMD EPYC).", "Together these used 9.8 vCPU-hours."]}}